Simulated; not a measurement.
{"formula": "Sr2V2O7", "space_group": "C2/m", "property": "point defect", "of": {"defect": "La on Sr's site"}, "method": {"name": "HSE06 supercell at one k-point, with the atoms held where r²SCAN left them after a search in PBEsol, and corrected for its size", "program": "VASP 6.6.1, with our DFT code for the band gap and the permittivities, and pydefect 0.10.1 for the correction"}, "notes": ["Charges from +1 to −1 were calculated, in a supercell of 55 atoms whose images lie 9.7 Å apart. There, at one mean-value k-point, away from Γ, VASP relaxed ten defect structures with PBEsol, and then, with r²SCAN, the best at each charge that the defect held. A relaxation stops, often at its first step in the second functional, once it is predicted to gain under 4 meV more in the first or 8 meV in the second, and that gain is counted. One that runs out of steps may have up to 50 meV left. The size correction (after Kumagai and Oba) uses a static permittivity of 7.9 to 9.2 by axis.", "Only the nearest neighbours are listed, so longer bonds may be left out.", "In such a compound of V, HSE06's gap may be too wide as well as too narrow, and the levels' depths err with it.", "The remaining notes are on the crystal's structure and ground state.", "In our tests on thirteen oxides of pentavalent V, the gap in r²SCAN was from 13% narrower than the measured one to 30% wider, and more often wider."], "caution": "Some of these results are doubtful; see the notes after them.", "values": {"host_band_gap_eV": 4.89, "stable_charges": [1, 0], "transition_levels": [{"charges": "+1/0", "above_valence_band_eV": 4.22, "below_conduction_band_eV": 0.67}]}, "structure": {"cell": {"a": 7.604, "b": 9.711, "c": 4.994, "beta": 101.29}, "sites": [["Sr", "4g", 0, 0.3012, 0], ["V", "4i", 0.2186, 0, 0.4168], ["O", "2c", 0, 0, 0.5], ["O", "4i", 0.3717, 0, 0.7096], ["O", "8j", 0.2408, 0.143, 0.2331]], "relaxed_in": "r²SCAN", "starting_structure": "a calculated one from the Alexandria database"}, "ground_state": {"method": "r²SCAN", "program": "our DFT code", "energy_above_hull_meV_per_atom": 26, "magnetic_order": "none"}, "notes_on_the_results": {"notes": ["VASP then ran HSE06 on two of the defect's structures and on the perfect cell, with the atoms held. Those are the states that were stable in r²SCAN or might become so, with any other spin that lay lowest in PBEsol but that neither of the two could hold, and the hybrid hasn't tested any other charge. The valence-band top is the perfect cell's highest level, moved by r²SCAN's step from its k-point to the true top, and the gap of 4.9 eV is HSE06's by our DFT code.", "As the Fermi level rises through the gap, the defect's charge goes from +1 to 0. (+1/0) lies 4.22 eV above the valence-band top and 0.67 eV below the conduction-band bottom. No negative state was found to be stable in the gap.", "Counting from the valence-band top, the study from r²SCAN's energies, in the same gap, has (+1/0) at 4.03 eV.", "At a charge of +1, it has 6 O at 2.40 to 2.44 Å, where Sr had 6 O at 2.50 to 2.54 Å. At a charge of 0, with one unpaired electron and 84% of the atoms' spin on two V, it has 6 O at 2.41 to 2.43 Å, where Sr had 6 O at 2.50 to 2.54 Å.", "At a charge of 0, HSE06 leaves a force of 1.7 eV/Å, net of any in the perfect cell, on an atom, so that state might gain up to some tenths of an eV by relaxing.", "Where La has a partly filled d or f shell, its levels are less sure, since its structures and spins come from semilocal functionals, and a hybrid too can misplace such a shell. At a charge of −1 the extra electrons spread widely from each of the search's usual starting structures that settled in PBEsol, whose conduction band lies too low. A DX centre isn't ruled out.", "The remaining notes are on the crystal's structure and ground state.", "The crystal lies 26 meV per atom above another structure of this formula, in space group P4_1."], "on_the_method": {"known_error": "Twenty donors' levels were 0.13 eV from measured ones on average, but the eight deeper than 0.1 eV were 0.3 off and the worst 1.2."}}, "run_times": {"this_property": ["Our DFT code, r²SCAN single point (11 atoms, 48 k-points): 9 s on 4 vCPUs (AMD EPYC).", "Our DFT code, HSE06 single point with band energies (11 atoms, 36 k-points, bands at 4 k-points): 41 s on 16 vCPUs (AMD EPYC).", "Our DFT code, r²SCAN single point with band energies (11 atoms, 135 k-points, bands at 4 k-points): 10 s on 4 vCPUs (AMD EPYC).", "Our DFT code, r²SCAN DFPT Γ-point phonons, permittivity and Born charges with their ground state (11 atoms, 48 k-points, further k-points of its own for the field's response): 23 s on 16 vCPUs (AMD EPYC).", "pydefect, finite-size charge corrections, 11 runs: 2 to 3 s each on 4 vCPUs, summing to 24 s.", "Its runs, timed or not, include those on the perfect crystal, and the semilocal search for the defect's structures."]}}